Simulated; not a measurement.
{"formula": "TiVNi6", "space_group": "P-6m2", "property": "magnetic moments under pressure", "method": {"name": "r²SCAN, from cells of slightly less and more volume with the shape and atoms relaxed, at 0 K", "program": "dft", "known_error": "In our tests of r²SCAN on three strongly magnetic metals, the net moment's fall with pressure was within 12% of the measured one in two of them, but three times too small in YFe₂, and in 29 crystals whose d ln m/d ln V was 1 or more, another meta-GGA found no magnetic order in half, and typically differed by a factor of two in the rest."}, "notes": ["The remaining notes are on the crystal's structure and ground state.", "r²SCAN can give a metal moments that are too large, or that the real one lacks, and can choose the wrong order."], "values": {"log_moment_slope_with_log_volume": 2.3, "hydrostatic_bulk_modulus_GPa": 222}, "structure": {"cell": {"a": 4.998, "c": 4.119}, "sites": [["Ti", "1a", 0, 0, 0], ["V", "1d", "1/3", "2/3", 0.5], ["Ni", "3j", 0.5012, 0.4988, 0], ["Ni", "3k", 0.8289, 0.1711, 0.5]], "relaxed_in": "r²SCAN", "starting_structure": "a calculated one from the Alexandria database"}, "ground_state": {"method": "r²SCAN", "program": "dft", "energy_above_hull_meV_per_atom": 20, "magnetic_order": "ferromagnetic"}, "notes_on_the_results": {"notes": ["With 2% less and more volume (steps of 0.02 in ln V), and the shape and atoms relaxed, in the same magnetic order, the pressure changes by +4.66 and −4.24 GPa, which is a bulk modulus of 222 GPa. Each 1% of volume changes a by 0.34% and c by 0.32%.", "The integral of the spin density's size, which is 0.15 μB per atom, changes by −4.33% when squeezed and by +4.87% when stretched, so d ln m/d ln V is 2.30. The net moment changes by −0.018 and +0.019 μB per formula unit."]}, "run_times": {"this_property": ["r²SCAN relaxation in a fixed cell, 5 runs (8 atoms, 1,200 k-points, spin-polarised): from 16 s (1 step) to 34 s (3 steps) on 16 vCPUs, summing to 2.0 min."]}}